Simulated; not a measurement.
{"property": "capture of carriers at a defect's level", "host": "α-quartz SiO₂", "formula": "SiO2", "space_group": "P3_221", "defect": "Te on a site of O", "symbol": "Te_O", "level": "(+2/+1)", "method": "Every value is calculated by DFT, and not measured, in our plane-wave PAW DFT code. Each is under its method's name: the screened hybrid HSE06; DD-r²SCAN, which is r²SCAN with a share of 1/ε∞ = 0.417 of unscreened exact exchange; the middle-range hybrid HISS; or plain r²SCAN, whose gap is too narrow. The cell has 144 sites, on r²SCAN's lattice, with one mean-value k-point and smooth cutoffs centred on 510 eV (HSE06 and HISS) and 540 eV (DD-r²SCAN and r²SCAN). Each charge's start came from a search of many sites, shapes and spins in r²SCAN and HSE06. HSE06 relaxed those starts. To find two states that a downhill path joins, one charge's structure is then given the other charge and relaxed. Each method relaxed both states at those spins, and followed each along the line through the minima, with closed shells kept unpolarised. Lower electronic states were searched for at both minima's structures, and not at the other points. The points take a looser SCF tolerance than the default, which moved a test's energy by under 0.2 meV. Where the carrier leaves its orbital on the defect, the difference of the two curves is extended as a straight line. Levels have Kumagai and Oba's correction (Phys. Rev. B 89, 195205), and count from that method's own band edges. The ions beyond the cell are added, as a second vibration that a point charge displaces, to the relaxation energies, Huang–Rhys factors, light, barriers and cross-sections. Cross-sections follow Alkauskas, Yan and Van de Walle (Phys. Rev. B 90, 075202), on each method's anharmonic curves. All take HSE06's electron–phonon coupling with the bands within 26 meV of the edge, uncorrected for the cell's charge, and a point charge's Sommerfeld factor at HSE06's harmonic mean mass. That analysis is by our own code. There is no spin–orbit coupling, dispersion term, vibrational entropy or narrowing of the gap by vibrations.", "lab_check": {"result": "This kind missed most of the marks that were set before it was compared with measurements. Only its levels passed. The figures are HSE06's, mostly for Si, Ge and GaN, and no gate oxide or silicon nitride was checked.", "levels": "Passed in HSE06 and DD-r²SCAN, and missed in the other two. 55 of 57 were found, and missed by 0.13 eV on average (10% of the gap), and by up to 0.67. DD-r²SCAN's missed by 0.13, HISS's by 0.18 and r²SCAN's by 0.28. Differences within a host missed by 0.14 eV, which is 90% of their mean size, though those over 0.2 eV had the right sign in 93% of pairs. The only three in oxides (Ga₂O₃ and ZnO) were all about 0.4 eV too shallow (34 to 71% of their depth). HSE06's gaps of GaN and AlN are 8% too narrow, and the other hybrids' 5 to 16% too wide. Oxides' gaps may be further off.", "relaxation_energies": "Missed. 20 were too large by 0.17 eV on average (53% of the measured mean), as an offset and not a factor, and the other hybrids' were larger still. In GaN about 0.07 eV of that comes from how the measured ones are defined. Changes within a host were good to 28%, and those over 0.1 eV had the right sign in 96% of pairs. Ten phonon energies were 37% too low, largely as they leave out the ions beyond the cell.", "light": "Missed. All 16 energies were too low, by 0.45 eV on average (17%; DD-r²SCAN's missed by 12% and HISS's by 11%) and by up to 1.3 in ZnO, though changes over 0.2 eV within a host all had the right sign. Ten widths in GaN were within 11% on average, but their order was unreliable.", "cross_sections": "Missed badly. 30 of 44 got a value. The 16 that release under three times their relaxation energy were off by a median factor of 10, and by up to 10⁵. The other 14 were off by a median factor of about 6,000, and by up to 10¹⁰ or more, nearly all too low, as were all 7 at attractive centres.", "barriers": "Missed. The cross-sections' own had a value for only 11, which missed by 0.02 eV on average, or as much as their size. Of the 16 classical barriers on the curves, 8 were under 0.1 eV, and the rest were 0.12 to 2.3 eV. So a high barrier or a small cross-section here doesn't show that the real capture is slow."}, "known_error": "A random sample, of 69 levels of 25 defects, was repeated in HSE06 in a cell about twice as large, at one k-point. In gaps over 2 eV the levels moved by 0.3% of the gap on average, the relaxation energies by 1.5% of their mean and the barriers by 5% of theirs. In narrower gaps those were 1.3%, 7% and 27%, the last mostly in a few cases. Cross-sections typically moved under twofold, but at worst by over 10⁵ (in Ge). By the later, fuller set of those repeats, about one in nine distances between the minima, and one in seven Huang–Rhys factors, moved by 10% or more. Searching 26 crossings in all coordinates changed their barriers by about 20% of their mean, and lowered 5 by over 0.1 eV. In a small cell, VASP's HSE06 repeated 172 sums of the two relaxation energies to 0.3% of their mean in the wider gaps, and to 0.5% in the narrower. In one more it ended in another electronic state, and was 55% higher. A barrier that rests on an extended curve is rough. Searching 47 defects again, with three times the random moves, found a state that was over 0.1 eV lower at 5 of their 154 stable charges (3%), all in oxides.", "definitions": "Q is the mass-weighted distance along the straight line from the higher charge's minimum (x = 0) to the lower's (x = 1). A charge's relaxation energy is its energy at the other's structure above its own minimum. Its phonon energy is from the cell's curvature along Q about that minimum, and its Huang–Rhys factor counts the phonons in its relaxation. A barrier on the curves is the least classical energy at which the two states meet, with the carrier at its band's edge. Tunnelling or a crossing off the line can make a real activation energy far lower, and a repulsive centre's field adds to it. Marcus's is (released − λ)²/4λ, for the mean relaxation energy λ, where the two are within twofold. A capture is inverted if it releases more than the final charge's relaxation energy. Light's energies are vertical ones, between the level and that band's edge. They're given where they lie in the gap and both charges keep the carrier on the defect, and don't show that it glows. A width is at half height, for a Gaussian. It takes one vibration along the line for all those in the cell, and so is narrower than they would give wherever soft and stiff ones both take part. A cross-section is for direct capture by many phonons alone, into one final structure, and is the coefficient over √(3kT/m), with the density-of-states mass. It leaves out capture through excited or hydrogen-like states, other vibrations, Auger capture and light, so a real one can be far larger. The carrier is taken to be in its band, though many oxides trap holes by themselves. A host's atom between the sites, with an empty site beside it, has sometimes just swung aside by about 1 Å, with its bonds whole. A small v is a vacancy.", "notes_with_values_in_HSE06_unless_they_name_another_method": ["Some of these results are doubtful; see the notes after them."], "band_gap_eV": {"HSE06": 7.82, "DD-r²SCAN": 10.58, "HISS": 8.97, "r²SCAN": 6.61}, "level_above_valence_band_eV": {"HSE06": 2.38, "DD-r²SCAN": 4.01, "HISS": 3.02, "r²SCAN": 1.05}, "distance_between_the_minima_u½Å": {"HSE06": 3.41, "DD-r²SCAN": 3.32, "HISS": 3.32, "r²SCAN": 7.53}, "longest_move_of_an_atom_Å": {"HSE06": 0.24, "DD-r²SCAN": 0.21, "HISS": 0.22, "r²SCAN": 1.03}, "part_of_each_relaxation_energy_from_ions_beyond_the_cell_eV": 0.33, "states": [{"charge": 2, "net_spin_μB": 2, "structure_in_HSE06": "One Te lies 0.81 Å from a 2-fold site of O, with 1 Si at 2.48 Å and 7 O at 2.88 to 3.15 Å. One Si lies between the sites, with 4 O at 1.58 to 1.76 Å. A 4-fold site of Si is empty, 1.83 Å from the Te and 1.53 Å from the Si. Those two atoms are 3.28 Å apart.", "relaxation_is_a_rough_one_from_an_extended_curve_in": "r²SCAN", "relaxation_energy_eV": {"HSE06": 1.17, "DD-r²SCAN": 1.03, "HISS": 1.06, "r²SCAN": 2.12}, "phonon_energy_meV": {"HSE06": 26, "DD-r²SCAN": 24, "HISS": 24, "r²SCAN": 50}, "Huang_Rhys_factor": {"HSE06": 35.0, "DD-r²SCAN": 32.0, "HISS": 33.0, "r²SCAN": 38.0}}, {"charge": 1, "net_spin_μB": 1, "structure_in_HSE06": "One Te lies 0.60 Å from a 2-fold site of O, with 2 Si at 2.40 to 2.97 Å and 1 O at 2.91 Å. One Si lies between the sites, with 4 O at 1.58 to 1.88 Å and 1 Te at 2.97 Å. A 4-fold site of Si is empty, 1.65 Å from the Te and 1.37 Å from the Si. Those two atoms are 2.97 Å apart.", "relaxation_energy_eV": {"HSE06": 1.06, "DD-r²SCAN": 1.06, "HISS": 1.07, "r²SCAN": 1.55}, "phonon_energy_meV": {"HSE06": 23, "DD-r²SCAN": 23, "HISS": 23, "r²SCAN": 35}, "Huang_Rhys_factor": {"HSE06": 35.0, "DD-r²SCAN": 34.0, "HISS": 34.0, "r²SCAN": 38.0}}], "electron_capture": {"reaction": "Te_O(+2) + e⁻ → Te_O(+1)", "centre": "attractive", "energy_released_eV": {"HSE06": 5.45, "DD-r²SCAN": 6.57, "HISS": 5.95, "r²SCAN": 5.56}, "barrier_rests_on_an_extended_curve_in": "HSE06, DD-r²SCAN, HISS and r²SCAN", "barrier_on_the_curves_eV": {"HSE06": "over 2.5", "DD-r²SCAN": "over 2.5", "HISS": "over 2.5", "r²SCAN": "over 2.5"}, "Marcus's_barrier_eV": {"HSE06": "over 2.5", "DD-r²SCAN": "over 2.5", "HISS": "over 2.5", "r²SCAN": 1.9}, "emitted_light_eV": {"HSE06": 4.39, "DD-r²SCAN": 5.52, "HISS": 4.88, "r²SCAN": 4.01}, "its_width_at_0_K_eV": {"HSE06": 0.55, "DD-r²SCAN": 0.56, "HISS": 0.56}, "absorbed_light_that_frees_the_carrier_eV": {"HSE06": 6.62, "DD-r²SCAN": 7.61, "HISS": 7.02}, "doubts_on_the_cross_section": "In HSE06 the capture releases over three times its relaxation energy, where one vibration gives far too little, and other routes usually take over. An attractive centre often captures much faster through its hydrogen-like states.", "direct_multiphonon_cross_section_at_300_K_cm²": {"HSE06": "under 1e-24", "DD-r²SCAN": "under 1e-24", "HISS": "under 1e-24"}, "in_HSE06": {"coupling_eV_per_u½Å": 0.037, "coupling_taken_at": "Te_O(+1)", "Sommerfeld_factor_at_300_K": 51.0}}, "hole_capture": {"reaction": "Te_O(+1) + h⁺ → Te_O(+2)", "centre": "repulsive", "energy_released_eV": {"HSE06": 2.38, "DD-r²SCAN": 4.01, "HISS": 3.02, "r²SCAN": 1.05}, "barrier_on_the_curves_eV": {"DD-r²SCAN": "over 2.5"}, "Marcus's_barrier_eV": {"HSE06": 0.36, "DD-r²SCAN": 2.1, "HISS": 0.9, "r²SCAN": 0.08}, "emitted_light_eV": {"HSE06": 1.2, "DD-r²SCAN": 2.97, "HISS": 1.96}, "its_width_at_0_K_eV": {"HSE06": 0.58, "DD-r²SCAN": 0.56, "HISS": 0.56}, "absorbed_light_that_frees_the_carrier_eV": {"HSE06": 3.43, "DD-r²SCAN": 5.06, "HISS": 4.09, "r²SCAN": 2.59}, "doubts_on_the_cross_section": "A point charge overstates the repulsion of so heavy or weakly screened a carrier.", "direct_multiphonon_cross_section_at_300_K_cm²": {"HSE06": "under 1e-24", "DD-r²SCAN": "under 1e-24", "HISS": "under 1e-24"}, "in_HSE06": {"coupling_eV_per_u½Å": 0.0036, "coupling_taken_at": "Te_O(+2)", "Sommerfeld_factor_at_300_K": 4.2e-10}}, "agreement_between_methods": {"the_level_lies": {"in the gap's lower half": "HSE06, DD-r²SCAN, HISS and r²SCAN"}, "the_lower_barrier_on_the_curves_is": {"the hole's": "HSE06, HISS and r²SCAN", "neither, within 0.05 eV or both too high": "DD-r²SCAN"}, "the_electron's_capture_is": {"inverted": "HSE06, DD-r²SCAN, HISS and r²SCAN"}, "the_hole's_capture_is": {"inverted": "HSE06, DD-r²SCAN and HISS", "not inverted": "r²SCAN"}, "range_of_λ_among_the_hybrids_as_percent_of_its_mean": 7}, "atoms_in_HSE06": {"orbital_that_takes_the_carrier": "By Löwdin's projections at x = 0.5 and one k-point, which can make like atoms differ, it has 82% on Te1 (mostly p), and 0% on the half of the atoms that is furthest from the defect.", "bonds_and_near_distances_that_change_most_Å_from_+2_to_+1": ["Te1–Si1 3.276 → 2.967", "O4–Si1 1.759 → 1.881", "Si2–Te1 2.479 → 2.401", "Si4–O4 1.776 → 1.740", "Si3–O4 1.766 → 1.737", "Si2–O5 1.577 → 1.596"], "columns": "atom | place at x = 0, in Å from the defect's middle | move to x = 1, in Å | moments at x = 0 and 1, in μB | Bader charges likewise", "nearest_atoms": ["Te1 | 1.36 -0.32 0.96 | -0.23 -0.06 0.01 | 1.53 0.78 | 0.21 -0.44", "Si1 | -1.16 0.50 -0.97 | 0.12 -0.05 0.10 | 0.02 0.00 | 3.33 3.29", "O1 | -1.48 -1.05 -0.98 | -0.08 0.02 -0.06 | 0.01 0.00 | -1.67 -1.68", "O2 | -1.39 1.15 0.46 | -0.09 0.13 -0.04 | 0.03 0.00 | -1.68 -1.69", "O3 | 0.33 0.70 -1.54 | 0.02 0.01 -0.07 | 0.04 0.02 | -1.67 -1.69", "O4 | -2.06 1.45 -2.14 | 0.03 0.00 0.02 | 0.00 0.00 | -1.70 -1.69", "Si2 | 1.36 -2.59 1.97 | -0.03 0.02 -0.03 | 0.05 0.03 | 3.15 3.10", "Si3 | -3.72 1.85 -1.69 | 0.06 0.00 0.02 | 0.00 0.00 | 3.33 3.34", "Si4 | -1.22 2.11 -3.56 | 0.01 -0.01 0.04 | 0.00 0.00 | 3.33 3.33", "O5 | 0.21 -2.77 3.03 | 0.01 -0.09 0.02 | 0.01 0.01 | -1.67 -1.68"]}, "curves_in_HSE06": {"columns": "x | Q in u½Å | the cell's energy in eV above its own minimum, of Te_O(+2) | of Te_O(+1). Brackets mark a point that the curve leaves out, as one charge's electrons are changing their state there or before it, and a dash one that wasn't obtained.", "points": ["-1.51 | -5.15 | 2.618 | –", "-1.14 | -3.87 | 1.418 | –", "-0.77 | -2.62 | 0.618 | –", "-0.39 | -1.34 | 0.155 | (1.347)", "0.00 | 0.00 | 0.000 | 0.724", "0.25 | 0.85 | 0.057 | 0.404", "0.50 | 1.70 | 0.223 | 0.178", "0.75 | 2.56 | 0.487 | 0.044", "1.00 | 3.41 | 0.842 | 0.000", "1.44 | 4.92 | 1.679 | 0.144", "1.90 | 6.48 | 2.805 | 0.618", "2.33 | 7.96 | 4.120 | 1.425", "2.76 | 9.42 | (5.631) | 2.625"]}, "host_crystal": {"primitive_cell_Å": ["4.9192 0.0000 0.0000", "-2.4596 4.2602 0.0000", "0.0000 0.0000 5.4160"], "supercell_matrix": [[-2, 1, 0], [-2, -3, 0], [2, 1, 2]], "nearest_image_Å": 13, "means_over_directions_in_r²SCAN": {"optical_permittivity": 2.4, "static_permittivity": 4.5, "mean_longitudinal_optical_phonon_meV": 124}, "masses_of_one_band_and_valley_in_HSE06": {"electron": {"density_of_states": 0.49, "harmonic_mean": 0.49}, "hole": {"density_of_states": 4.2, "harmonic_mean": 3.0}}}, "notes_on_the_results": {"notes_with_values_in_HSE06_unless_they_name_another_method": ["This Te_O(+1) lies 0.52 eV above the lowest that was found at that charge, and so is metastable. The level between the two charges' lowest states is at 1.85 eV from the valence band's edge.", "In r²SCAN an atom ended over 0.25 Å from its start, so the values are for another structure than HSE06's.", "In r²SCAN the carrier changes its orbital on the defect between the minima. The curves keep to one orbital, so barriers beyond that change are less sure.", "In r²SCAN an atom moves by over 0.6 Å, so one straight vibration describes the change only roughly.", "A level that involves a strongly relaxed state can depend on the cell. "]}, "run_times": ["HSE06 relaxation and search for lower electronic states in our DFT code, 4 runs (144 atoms): 22 to 29 s each on one H200.", "HSE06 in our DFT code: both charges' relaxations, the points of both curves, and the searches for lower electronic states (144 atoms): 206 s on one H200.", "HSE06 relaxation of the perfect supercell, and band edges in the primitive cell, in our DFT code (144 atoms): 15 s on one H200.", "HSE06 electron–phonon couplings with the band edges in our DFT code (144 atoms): 132 s on one H200.", "DD-r²SCAN in our DFT code: both charges' relaxations, the points of both curves, and the searches for lower electronic states (144 atoms): 274 s on one H200.", "DD-r²SCAN relaxation of the perfect supercell, and band edges in the primitive cell, in our DFT code (144 atoms): 14 s on one H200.", "HISS in our DFT code: both charges' relaxations, the points of both curves, and the searches for lower electronic states (144 atoms): 198 s on one H200.", "HISS relaxation of the perfect supercell, and band edges in the primitive cell, in our DFT code (144 atoms): 24 s on one H200.", "r²SCAN in our DFT code: both charges' relaxations, the points of both curves, and the searches for lower electronic states (144 atoms): 848 s on 32 vCPUs (AMD EPYC).", "r²SCAN relaxation of the perfect supercell, and band edges in the primitive cell, in our DFT code (144 atoms): 10 s on 32 vCPUs (AMD EPYC)."]}